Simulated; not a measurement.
{"formula": "Ba3Cr2WO9", "space_group": "P6_3/mmc", "property": "refractive index and optical absorption", "method": {"name": "r²SCAN+U by independent particles, moved to HSE06's gap, without excitons, local fields, phonons or spin–orbit coupling", "program": "dft", "known_error": "We have no test on magnets, and in our tests on 54 other crystals with direct gaps over 1.2 eV, it missed the refractive index measured below the gap by 3% on average."}, "notes": ["In a magnet one shift for all transitions is crude, and those within an ion's own shell, which colour many such crystals, are missing. If p, d or f levels of W form a band edge, spin–orbit coupling mixes them, which can brighten a weak or forbidden transition, though not one that parity forbids.", "Spin–orbit coupling, which is left out, narrows the band gap by an estimated 0.07 eV, and may move the onsets by as much.", "The onsets share the error of HSE06's gap. In our tests on 44 magnetic insulators of 3d metals, HSE06 missed the measured gap, mostly an edge of absorption, by 0.7 eV on average, and was usually too wide.", "The remaining notes are on the crystal's structure and ground state.", "In our tests on oxides, the gap in r²SCAN with a U missed measured ones by 0.5 eV on average, and was about as often too wide as too narrow.", "r²SCAN+U can choose the wrong magnetic order, or give one to a crystal that really has none."], "caution": "Some of these results are doubtful; see the notes after them.", "values": {"refractive_index_at_long_wavelengths": 2.21, "electronic_permittivity": 4.88, "refractive_index_at_589_nm": 2.29, "refractive_index_at_589_nm_by_polarisation": {"across c": 2.28, "along c": 2.33}, "birefringence_at_long_wavelengths": 0.043, "birefringence_at_589_nm": 0.056, "abbe_number": 18, "onset_of_direct_absorption_at_1_per_μm_eV": 3.45, "onset_above_band_gap_eV": 0.18, "onset_of_direct_absorption_at_10_per_μm_eV": 3.65, "direct_absorption_at_589_nm_per_μm": 0, "efficiency_of_an_ideal_solar_cell_0.5_μm_thick_by_direct_absorption_percent": 1.5}, "structure": {"cell": {"a": 5.711, "c": 14.037}, "sites": [["Ba", "2b", 0, 0, 0.25], ["Ba", "4f", "1/3", "2/3", 0.1019], ["Cr", "4f", "1/3", "2/3", 0.66], ["W", "2a", 0, 0, 0], ["O", "6h", 0.5162, 0.0324, 0.25], ["O", "12k", 0.1603, 0.3206, 0.5782]], "relaxed_in": "r²SCAN+U (U = 1 eV on Cr and 3 eV on W)", "starting_structure": "a calculated one from the Materials Project"}, "ground_state": {"method": "r²SCAN+U", "program": "dft", "energy_above_hull_meV_per_atom": 0, "magnetic_order": "antiferromagnetic"}, "notes_on_the_results": {"notes": ["Every transition is moved up by 0.99 eV, which makes the least direct gap 3.37 eV, as in HSE06. The band gap in HSE06 is 3.28 eV, and without phonons nothing is absorbed between the two.", "The transition across r²SCAN+U's least direct gap is weak: its Kane energy 2|p|²/m is 0.02 eV, as a mean over polarisations (0.04 across c and 0.00 along c). Several states lie at each end, and the Kane energy is summed over those at one end. The first transition at that point whose mean Kane energy is 1 eV or more lies 0.70 eV higher.", "The polarisations' onsets lie close together: their spread, from where one reaches 1 per μm to where all do, is 0.07 eV.", "Up to 10 eV, the mean ε₂, smoothed by 0.1 eV, has peaks of 3.8 at 4.0 eV and 6.8 at 6.3 eV.", "The order of its spins splits polarisations that the given structure makes alike, so the spread of the onsets is unsure, and the birefringence may owe something to that order."]}, "run_times": {"this_property": ["HSE06 single point with band energies (60 atoms, 8 k-points, bands at 6 k-points, spin-polarised): 1.7 min on 32 vCPUs (AMD EPYC).", "r²SCAN+U single point with independent-particle optics (60 atoms, 48 k-points, 24-point k-mesh for the optics, 544 bands, k·p interpolation between the k-points, spin-polarised): 5.4 min on 16 vCPUs (AMD EPYC).", "r²SCAN+U single point with independent-particle optics (60 atoms, 48 k-points, 1 k-point for the optics, 203 empty bands, spin-polarised): 2.6 min on 16 vCPUs (AMD EPYC).", "Together these used 3.1 vCPU-hours."]}}